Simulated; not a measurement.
{"formula": "MgNbRuAl", "space_group": "F-43m", "property": "refractive index and optical absorption", "method": {"name": "r²SCAN by independent particles, moved to HSE06's gap, without excitons, local fields, phonons or spin–orbit coupling", "program": "dft", "known_error": "In our tests on 54 crystals with direct gaps over 1.2 eV, it missed the refractive index measured below the gap by 3% on average, while Abbe numbers were about a quarter too high, and absorption near the edge was often only half the measured."}, "notes": ["The onsets share the error of HSE06's gap. In our tests on 13 compounds of Ru, Rh or Os without moments, to which it gave under 2.3 eV, HSE06's gap was always wider than the measured one, by 0.35 eV on average.", "The remaining notes are on the crystal's structure and ground state.", "In an intermetallic compound, boride, carbide or silicide of a transition metal, the gap in r²SCAN can be too wide as well as too narrow."], "caution": "Some of these results are doubtful; see the notes after them.", "values": {"refractive_index_at_long_wavelengths": 4.86, "electronic_permittivity": 23.6, "refractive_index_at_589_nm": 7.0, "abbe_number": null, "onset_of_direct_absorption_at_1_per_μm_eV": 1.65, "onset_above_band_gap_eV": 0.83, "onset_of_direct_absorption_at_10_per_μm_eV": 1.72, "direct_absorption_at_589_nm_per_μm": 81, "efficiency_of_an_ideal_solar_cell_0.5_μm_thick_by_direct_absorption_percent": 11.4}, "structure": {"cell": {"a": 6.279}, "sites": [["Mg", "4a", 0, 0, 0], ["Nb", "4c", 0.25, 0.25, 0.25], ["Ru", "4b", 0.5, 0.5, 0.5], ["Al", "4d", 0.75, 0.75, 0.75]], "relaxed_in": "r²SCAN", "starting_structure": "a calculated one from the Open Quantum Materials Database"}, "ground_state": {"method": "r²SCAN", "program": "dft", "energy_above_hull_meV_per_atom": 103, "magnetic_order": "none"}, "notes_on_the_results": {"notes": ["Every transition is moved up by 0.39 eV, which makes the least direct gap 1.65 eV, as in HSE06. The band gap in HSE06 is 0.82 eV, and without phonons nothing is absorbed between the two.", "The transition across r²SCAN's least direct gap, at X, is allowed: its Kane energy 2|p|²/m is 1.96 eV, as a mean over polarisations. That is summed over the 2 transitions within about 0.03 eV of the lowest.", "Up to 9 eV, the mean ε₂, smoothed by 0.1 eV, has peaks of 50 at 2.1 eV, 14 at 5.7 eV and 7.0 at 8.8 eV.", "Light of 589 nm lies above the direct gap, so the index there is the real part of a complex one, which we haven't tested and which can change fast with the wavelength. The index doesn't rise from 656 nm to 486, where it is 7.29 and 4.59, so it has no Abbe number.", "Sunlight (AM1.5G) offers 53.1 mA/cm² above the band gap of 0.82 eV, of which a film 500 nm thick on a mirror, with no reflection at its front, absorbs 23.9 by direct transitions. With only the radiative loss of a perfect absorber with that gap, a film's efficiency would be 11.4%. With so indirect a gap a real film also absorbs with a phonon's help, as silicon does, and could be far more efficient."]}, "run_times": {"this_property": ["HSE06 single point with band energies (4 atoms, 6×6×6 k-mesh, bands at 3 k-points): 10 s on 16 vCPUs (AMD EPYC).", "r²SCAN single point with independent-particle optics (4 atoms, 8×8×8 k-mesh, 45 bands, k·p interpolation between the k-points): 19 s on 4 vCPUs (AMD EPYC).", "r²SCAN single point with independent-particle optics (4 atoms, 8×8×8 k-mesh, 1 k-point for the optics, 17 empty bands): 7 s on 4 vCPUs (AMD EPYC).", "Together these used 4.4 vCPU-minutes."]}}